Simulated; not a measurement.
{"formula": "CaWF5", "space_group": "C2/c", "property": "magnetic ordering temperature, exchange couplings and magnons", "method": {"name": "r²SCAN+U (U = 3 eV on W) fit to collinear orders' energies, with a classical Monte Carlo", "program": "The DFT code and UppASD 6.0.2", "known_error": "On oxides and fluorides with a U it was mostly too low, and came within a quarter of the measured ordering temperature for 7 of 9 in our first test but only 1 of 11 in a second, where it gave 0.1 to 2 times the measured one, and it was far too high for a ferromagnetic iodide."}, "notes": ["These values belong to the calculated collinear order, which may well not be the real one, and another order would have others.", "The couplings are from the energies of collinear orders, with the relaxed crystal held. 16 runs were made, in cells of up to 28 atoms. The k-meshes have 24 to 48 points.", "The model leaves out anisotropy, which can hold a collinear order against a small gain.", "The Curie–Weiss temperature is much rougher than an ordering temperature, and can have the wrong sign where couplings compete.", "A coupling's neighbours are the number of such pairs that an atom of its first site has, on average.", "With the same couplings, quantum spins S would have mean-field and Curie–Weiss temperatures (S + 1)/S times as large as these classical ones.", "With a U the couplings and magnons may still be too strong. Classical spins order too low, which can hide that in the temperature.", "The values leave out spin–orbit coupling.", "The remaining notes are on the crystal's structure and ground state.", "The gap in r²SCAN+U may be too narrow, but a U on Mo or W can also open a gap in a crystal that is really a metal.", "The magnetic orders were compared without spin–orbit coupling, which is strong on W, and can change which is lowest.", "r²SCAN+U can choose the wrong magnetic order, or give one to a crystal that really has none."], "caution": "Some of these results are doubtful; see the notes after them.", "values": {"neel_temperature_K": null, "mean_field_temperature_K": null, "curie_weiss_temperature_K": -7.8, "model_keeps_the_order": false, "magnon_bandwidth_meV": null, "mean_spins_with_what_they_induce_μB": {"W": 3.0}, "chief_couplings": [{"pair": "W–W", "distance_Å": 3.89, "neighbours": 2, "spins": "opposed", "J_meV": -1.1}, {"pair": "W–W", "distance_Å": 5.74, "neighbours": 2, "spins": "parallel", "J_meV": 0.03}, {"pair": "W–W", "distance_Å": 5.74, "neighbours": 2, "spins": "parallel", "J_meV": 0.01}, {"pair": "W–W", "distance_Å": 5.78, "neighbours": 4, "spins": "opposed", "J_meV": 0.02}, {"pair": "W–W", "distance_Å": 6.8, "neighbours": 2, "spins": "parallel", "J_meV": 0.01}, {"pair": "W–W", "distance_Å": 7.78, "neighbours": 2, "spins": "parallel", "J_meV": 0.0}]}, "structure": {"cell": {"a": 9.248, "b": 6.797, "c": 7.78, "beta": 113.97}, "sites": [["Ca", "4e", 0, 0.4656, 0.25], ["W", "4a", 0, 0, 0], ["F", "4e", 0, 0.1133, 0.25], ["F", "8f", 0.0087, 0.3036, 0.9701], ["F", "8f", 0.2406, 0.0286, 0.627]], "relaxed_in": "r²SCAN+U (U = 3 eV on W)", "starting_structure": "a calculated one from the Alexandria database"}, "ground_state": {"method": "r²SCAN+U", "program": "dft", "energy_above_hull_meV_per_atom": 49, "magnetic_order": "antiferromagnetic"}, "notes_on_the_results": {"notes": ["They are fitted to E = −Σ J e·e over pairs of unit vectors, so a positive J favours parallel spins. There are 7 couplings, out to 7.8 Å, which take in those of longer bonds. Of the couplings, 1 is too small to tell from none, and taken as none. The fit misses the energies by 0.00 meV per spin, where those energies span 2.3 meV per spin.", "All of one atom's couplings add up to: W +2.20 meV. In such a sum each counts as positive where it favours this order. In the model, parallel spins lie 2.1 meV per spin above this order, with the structure held.", "Cooled in UppASD, the model ends in another collinear order, 0.02 meV per spin below this order. That gain is 1.7% of the cooled state's energy. In that state the W–W pairs at 5.74 Å that are parallel in this order have a mean cosine of −1.00, and the W–W pairs at 5.78 Å that are opposed in this order have a mean cosine of +1.00.", "In a classical Monte Carlo (UppASD) the cooled state orders at 1.5 K, against 8.7 K in mean field. Since that state isn't the collinear order that was calculated, neither of its temperatures is given as a value. Its couplings of over a twentieth of the strongest join the spins only into chains. The Monte Carlo's figure then rests on what little holds the order together, and on the shape of the sample that was simulated, so it isn't given as a value. Whether and where the real crystal orders would also depend on quantum fluctuations and on the anisotropy, which is left out.", "The remaining notes are on the crystal's structure and ground state.", "The lowest calculated mixture of competing phases rests on the fitted energy of W, with which that metal's compounds are usually off by 0.1 eV for each of its atoms, and seldom by over 0.3. Alloys and other metal-rich compounds of W are left out in r²SCAN+U, and one of them might lower the mixture.", "In rougher runs, whose k-points may differ, another magnetic order lies only 2.2 meV per W above the one that is given, and has a gap in r²SCAN+U that is about 0.3 eV narrower."]}, "run_times": {"this_property": ["r²SCAN+U single point, 2 runs (14 atoms, 48 k-points, spin-polarised): 16 to 18 s each on 4 vCPUs (AMD EPYC).", "r²SCAN+U single point, 14 runs (28 atoms, spin-polarised): from 8 s to 16 s (both of those: 24 k-points) on 16 vCPUs (AMD EPYC), summing to 2.8 min.", "UppASD, classical Heisenberg Monte Carlo temperature scan with the model's ground state (2 spins and 14 couplings per cell, supercells of some thousands of spins): 19 s on 16 vCPUs (Intel Xeon).", "Together these used 53 vCPU-minutes."]}}